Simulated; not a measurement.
{"formula": "BaBe2MnCl8", "space_group": "R-3", "property": "magnetic ground state among collinear orders", "method": {"name": "r²SCAN+U (U = 1.7 eV on Mn)", "program": "dft", "known_error": "On oxides and halides with a U in our tests, it told rightly whether a magnet has a net moment or is an antiferromagnet in 158 of 184, missed measured ordered moments by 0.3 μB on average, and gave an order to 10 of 11 that really have none. Its competing phases and elements may have used any of our builds. Put on one zero, their energies agreed within 0.13 meV per atom in nine of ten, but about one magnetic run in fifty ended in another state."}, "notes": ["The moments are spins alone, and a site's is that within a sphere whose radius is about 0.4 of its atom's shortest bond.", "In our tests on five chlorides and bromides, the gap in r²SCAN with a U was up to 1.5 eV too narrow."], "caution": "Some of these results are doubtful; see the notes after them.", "values": {"magnetic_order": "ferromagnetic", "kind_of_order_is_decided_in_this_method": false, "net_moment_μB_per_formula_unit": 5.0, "magnetisation_T": 0.22, "site_moments_μB": {"Mn": 4.52}, "list_of_orders": [{"order": "spins opposed in 2/3 of the Mn–Mn pairs at 5.99 Å and 1/3 at 9.28 Å", "energy_meV_per_magnetic_atom": -0.2}, {"order": "spins opposed in 2/3 of the Mn–Mn pairs at 5.99 Å and 2/3 at 9.28 Å", "energy_meV_per_magnetic_atom": -0.1}, {"order": "spins opposed in none of the Mn–Mn pairs at 5.99 Å and all at 9.28 Å", "energy_meV_per_magnetic_atom": 0.0}, {"order": "parallel spins", "energy_meV_per_magnetic_atom": 0}]}, "structure": {"cell": {"a": 5.992, "c": 25.83}, "sites": [["Ba", "3a", 0, 0, 0], ["Be", "6c", 0, 0, 0.2481], ["Mn", "3b", 0, 0, 0.5], ["Cl", "6c", 0, 0, 0.3262], ["Cl", "18f", 0.0068, 0.3269, 0.7746]], "relaxed_in": "r²SCAN+U (U = 1.7 eV on Mn)", "starting_structure": "a calculated one from the Alexandria database"}, "ground_state": {"method": "r²SCAN+U", "program": "dft", "energy_above_hull_meV_per_atom": 24}, "notes_on_the_results": {"notes": ["By their coarse meshes of k-points, the list's energies can be several meV off.", "The lowest orders that were compared lie within 1 meV per magnetic atom of each other, so in this method the crystal would order only below about 10 K, if at all, unless other pairs of spins couple more strongly.", "The magnetic order is undecided, since the lowest states are too close to rank with confidence. One of them has opposed spins and no net moment, and the values are for another.", "No state is clearly lower than this one, of those found from four collinear starts. The list's distances and energies, per Mn, are from rougher runs with fewer k-points, on the structure relaxed from parallel spins. With the full k-points, and relaxed only where that promised a gain, the best other state lies 0.2 meV per Mn lower. That is so slight that parallel spins are shown by convention. The gap depends on the order: in r²SCAN+U and on the same k-points, another state, with opposed spins and no net moment, has a gap that is 0.14 eV wider."]}}